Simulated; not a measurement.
{"formula": "Hg3AsS4Cl", "space_group": "P6_3mc", "property": "relaxed structure and ground state", "method": {"name": "MS2", "program": "VASP 6.6.1", "in_general": "The crystal is relaxed with density functional theory in VASP, a plane-wave PAW code, using MS2, a meta-GGA functional, with spin. DFT starts from a learned potential's guess (PET-MAD or PET-OMat) where that lies near the starting structure, and from the starting structure too where the guess goes far. A few collinear magnetic orders are tried wherever a moment survives, and the relaxation keeps the starting symmetry unless such an order lowers it. All this is at 0 K, for perfectly ordered crystals, without zero-point energy, spin–orbit coupling, a Hubbard U or long-range dispersion forces. VASP gives the energies, forces and stresses, and our own optimiser moves the atoms and the cell, with the stress corrected for the finite cutoff. In our tests, runs on one structure settled in states up to 0.17 eV per atom apart, and volumes were up to 8% too small."}, "values": {"volume_Å3_per_atom": 25.18, "density_g_per_cm3": 6.16, "formation_energy_eV_per_atom": -0.256, "band_gap_eV": 1.81, "least_direct_gap_eV": 2.14, "magnetic_order": "none"}, "structure": {"cell": {"a": 7.452, "c": 9.424}, "sites": [["Hg", "6c", 0.4971, 0.5029, 0], ["As", "2a", 0, 0, 0.0126], ["S", "2b", "1/3", "2/3", 0.1339], ["S", "6c", 0.1484, 0.8516, 0.3838], ["Cl", "2b", "1/3", "2/3", 0.705]], "relaxed_in": "MS2", "starting_structure": "a measured one from the Crystallography Open Database", "before_relaxation": {"space_group": "P6_3mc", "cell": {"a": 7.431, "c": 9.003}, "sites": [["Hg", "6c", 0.4959, 0.5041, 0], ["As", "2a", 0, 0, 0.0227], ["S", "2b", "1/3", "2/3", 0.1387], ["S", "6c", 0.1486, 0.8514, 0.3859], ["Cl", "2b", "1/3", "2/3", 0.7193]]}}, "measured": ["Measured at an unlisted temperature: a = 7.431 Å and c = 9.003 Å (Inorganic Chemistry, 2000; COD 4321633). The relaxed volume is 5.3% larger. In the measured cell, the relaxed fractional coordinates put every atom within 0.10 Å of its measured place."], "notes_on_the_results": {"notes": ["Relaxed Hg₃AsS₄Cl: space group P6_3mc, 18 atoms in the primitive cell, 25.18 Å³ per atom, 6.16 g/cm³", "Neighbours: Hg has 3 S (1 at 2.46 and 2 at 2.54 Å) and 2 Cl at 2.92 and 3.49 Å. As has 3 S at 2.27 Å [AsS₃ trigonal pyramid]. S1 has 3 Hg at 2.46 Å. S2 has 1 As at 2.27 Å and 2 Hg at 2.54 Å. Cl has 6 Hg (3 at 2.92 and 3 at 3.49 Å). The shortest Hg–Hg distance is 3.66 Å and Hg–As 3.73 Å.", "The strongest bonds, judged by their lengths, form layers, and the shortest contact between those is S–S at 3.35 Å.", "Formation energy: −0.256 eV per atom, from solid Hg (space group R-3m), grey As (space group R-3m), orthorhombic S₈ (space group Fddd) and Cl₂ molecules.", "Magnetism: no moments survive from a start with parallel spins.", "Band gap (MS2): 1.81 eV, indirect, from K to a point near k = (0, 0, 0.22). The least direct gap is 2.14 eV, at a point near k = (0, 0, 0.22). Here k is in the reciprocal axes of the conventional cell."]}, "run_times": {"this_calculation": ["The learned potential PET-MAD, first guess at the structure, which DFT may not use (18 atoms): 10 s on 4 vCPUs (AMD EPYC).", "VASP, MS2 single point (18 atoms, 18 k-points, spin-polarised, light settings): 9.4 min on 4 vCPUs (AMD EPYC).", "The learned potential PET-OMat, finite-difference Hessian to precondition DFT's relaxation, 2 runs (18 atoms): 12 to 14 s each on 4 vCPUs (AMD EPYC).", "VASP, MS2 relaxation, 2 runs (18 atoms): 6.9 min (4×4×4 k-mesh, 3 steps) and 14 min (18 k-points, 7 steps) on 16 vCPUs.", "VASP, MS2 single point with band energies (18 atoms, 3×3×3 k-mesh, bands at 51 k-points): 15 min on 16 vCPUs (AMD EPYC).", "Together these used 10 vCPU-hours."]}}